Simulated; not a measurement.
{"formula": "FeP2O6", "space_group": "C2/c", "property": "relaxed structure and formation energy", "method": {"name": "r²SCAN+U (U = 2.5 eV on Fe)", "program": "dft", "known_error": "On oxides and halides with a U in our tests, it missed measured formation enthalpies by 0.03 eV per atom and volumes by 1% on average. Its competing phases and elements may have used one too. Put on one zero, their energies agreed within 0.13 meV per atom in nine of ten, but about one magnetic run in fifty ended in another state."}, "notes": ["The hull is built from a list of measured and predicted phases of these elements, in the same method. Most of those were relaxed by a learned potential and then loosely by DFT, which in a few left the potential's cell as it was.", "The energies of the metals with a U, and of O₂, F₂ and Cl₂, each have a shift that is fitted to measured formation enthalpies.", "A label such as Fe1 counts that element's sites, in the structure's order.", "The formation energy is relative to Fe's fitted energy, black P (measured enthalpies usually start from red P or else from white P, which lies higher) and O₂'s fitted energy.", "Our list of phases has no other structure of this formula, so none was compared.", "Its gap is called direct or indirect in the zone of the magnetic cell, which is twice as large as the crystal's primitive cell and folds its bands.", "In our tests on oxides, the gap in r²SCAN with a U missed measured ones by 0.5 eV on average, and was about as often too wide as too narrow.", "r²SCAN+U can choose the wrong magnetic order, or give one to a crystal that really has none."], "caution": "Some of these results are doubtful; see the notes after them.", "structure": {"cell": {"a": 11.972, "b": 8.397, "c": 9.97, "beta": 118.84}, "sites": [["Fe", "4c", 0.25, 0.25, 0], ["Fe", "4e", 0, 0.5501, 0.25], ["P", "8f", 0.0108, 0.2352, 0.4779], ["P", "8f", 0.1942, 0.0056, 0.6974], ["O", "8f", 0.0371, 0.3744, 0.4083], ["O", "8f", 0.0452, 0.2591, 0.9166], ["O", "8f", 0.0777, 0.113, 0.1548], ["O", "8f", 0.1401, 0.1362, 0.5644], ["O", "8f", 0.2029, 0.4197, 0.8187], ["O", "8f", 0.2273, 0.077, 0.8471]], "relaxed_in": "r²SCAN+U (U = 2.5 eV on Fe)", "before_relaxation": {"source": "a measured one from the Crystallography Open Database", "space_group": "C2/c", "cell": {"a": 11.942, "b": 8.37, "c": 9.936, "beta": 118.77}, "sites": [["Fe", "4c", 0.25, 0.25, 0], ["Fe", "4e", 0, 0.551, 0.25], ["P", "8f", 0.011, 0.228, 0.476], ["P", "8f", 0.192, 0.008, 0.695], ["O", "8f", 0.04, 0.373, 0.408], ["O", "8f", 0.042, 0.262, 0.911], ["O", "8f", 0.077, 0.115, 0.155], ["O", "8f", 0.135, 0.131, 0.556], ["O", "8f", 0.205, 0.423, 0.823], ["O", "8f", 0.221, 0.079, 0.839]]}}, "values": {"formation_energy_eV_per_atom": -2.291, "energy_above_hull_meV_per_atom": 0, "band_gap_eV": 3.28, "gap_is_direct": true, "least_direct_gap_eV": 3.28, "density_g_per_cm3": 3.24, "volume_Å3_per_atom": 12.19, "magnetic_order": "antiferromagnetic", "kind_of_order_is_decided_in_this_method": true, "net_moment_μB_per_formula_unit": 0.0, "dimensions_of_bonding": 3, "is_polar": false, "nearest_neighbours_Å": {"P–O": 1.47, "Fe–O": 2.03}, "neighbours": {"Fe1 and Fe2": "6 O at 2.03 to 2.20 Å [FeO₆ octahedron, angles 81 to 98°]", "P1 and P2": "4 O at 1.47 to 1.60 Å", "O1 and O6": "1 P at 1.47 Å and 1 Fe at 2.03 to 2.05 Å (P–O–Fe 157 to 158°)", "O2 and O5": "1 P at 1.50 to 1.51 Å and 2 Fe at 2.15 to 2.20 Å", "O3 and O4": "2 P at 1.59 to 1.60 Å (135 to 140° apart)"}, "shortest_distances_of_other_pairs_Å": {"Fe–Fe": 3.29}, "lowest_mixture_of_other_formulas": [{"formula": "FeP3O9", "space_group": "Cc", "share_of_atoms": 0.657, "formation_energy_eV_per_atom": -2.302, "structure_is_from": "the Materials Project"}, {"formula": "Fe2P2O7", "space_group": "P2_1/c", "share_of_atoms": 0.333, "formation_energy_eV_per_atom": -2.231, "structure_is_from": "the Materials Project"}, {"formula": "P", "share_of_atoms": 0.01}], "energy_above_that_mixture_meV_per_atom": -36}, "measured": ["Measured at 295 K: a = 11.942 Å, b = 8.370 Å, c = 9.936 Å and β = 118.77° (Nord et al., Zeitschrift für Kristallographie, 1990; COD 8104526). The relaxed volume is 0.8% larger. In the measured cell, the relaxed fractional coordinates put every atom within 0.09 Å of its measured place.", "Measured: volume 12.09 Å³/atom (295 K, diffraction)."], "notes_on_the_results": {"notes": ["A learned potential took the relaxation's first steps, and DFT finished it. Its relaxation looked for no distortion of lower symmetry, except any that an order of spins or orbitals brings. A separate calculation of its harmonic phonons, in the same method, gave an imaginary mode. That may mean that the crystal would distort at 0 K, but in a metal or a magnet it can also be only an error of that calculation. These values are for the structure as given.", "Its formula gives only the ratio of its atoms. Judged by their distances, some form P4O12 groups.", "Through its 6 O, each Fe shares edges with 2 Fe, and corners with 6 P. Through its 4 O, each P shares corners with 3 Fe and 2 P (P–O–P 135 to 140°).", "The relaxed crystal is itself among the listed phases, one from the Materials Project, and the Materials Project or the COD lists a sample in its space group.", "Occupations of the d shells' natural orbitals, out of 1 for each spin, with U = 2.5 eV on Fe: Fe1, majority 1.00 × 3, 0.99 × 2 and minority 0.99, 0.10, 0.07, 0.03 × 2; Fe2, majority 1.00 × 3, 0.99 × 2 and minority 0.99, 0.09, 0.07, 0.03, 0.02.", "The electrons with a U may settle in several states, and this is the lowest that a search found in this cell."]}, "run_times": {"relaxation_and_ground_state": ["The learned potential PET-OMat, first guess at the structure, which DFT may not use (36 atoms): 11 s on 4 vCPUs (AMD EPYC).", "r²SCAN+U single point, 19 runs (spin-polarised): from 14 s (36 atoms, 3×3×3 k-mesh) to 82 s (36 atoms, 120 k-points) on 16 vCPUs (AMD EPYC), summing to 8.5 min.", "r²SCAN+U single point (36 atoms, 30 k-points, light settings): 18 s on 4 vCPUs (AMD EPYC).", "r²SCAN+U search for the lowest filling of the orbitals (36 atoms, 9 k-points, spin-polarised, light settings): 6.8 min on 4 vCPUs (AMD EPYC).", "r²SCAN+U search for the lowest filling of the orbitals (72 atoms, 4 k-points, spin-polarised, light settings): 37 s on 16 vCPUs (AMD EPYC).", "r²SCAN+U relaxation (36 atoms, 3×3×3 k-mesh, spin-polarised, 7 steps): 25 s on 16 vCPUs (AMD EPYC).", "r²SCAN+U single point with band energies, 2 runs (72 atoms, 60 k-points, spin-polarised): 95 s (bands at 29 k-points) and 2.4 min (bands at 60 k-points) on 16 vCPUs (AMD EPYC).", "Together these used 4.1 vCPU-hours."]}}